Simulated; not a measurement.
{"formula": "Tm2OS2", "space_group": "P2_1/c", "property": "elastic stiffness", "method": {"name": "r²SCAN, from the stresses under strains of about 1% with the atoms relaxed, at 0 K", "program": "our DFT code", "known_error": "In our tests of r²SCAN on semiconductors and insulators without moments, the bulk modulus was typically 6% from the measured one (167 crystals), and the shear modulus 4%, mostly too high (57)."}, "notes": ["The constants are the independent ones, in Voigt's notation, with x along a and y in the plane of a and b.", "The first three moduli are a polycrystal's, as Hill's means of Reuss's and Voigt's bounds, and they give the sound speeds and the Debye temperature. The hydrostatic bulk modulus is a single crystal's, in the limit of zero pressure. The minimum conductivity is Cahill's estimate of what vibrations alone would carry in the same solid fully disordered, at high temperature, and isn't the crystal's.", "An elastically stable crystal can still have unstable vibrations.", "With 4f held in the core, any softening from those electrons' order or their response to a strain is left out. In our tests on 19 such crystals of trivalent lanthanides, eight of them elements, the bulk modulus was typically 4% from the measured one.", "The remaining notes are on the crystal's structure and ground state.", "Tm is calculated as trivalent, with its 4f electrons held in the core, so their moment and levels are left out. Its PAW file is pslibrary's, regenerated with an added f projector that was set by agreement with VASP.", "Tm's empty 4f level may really lie below the conduction band, and narrow the gap.", "The gap in r²SCAN is usually too narrow, unless a real 4f level lies inside it."], "structure": {"cell": {"a": 8.144, "b": 6.757, "c": 6.757, "beta": 99.61}, "sites": [["Tm", "4e", 0.0748, 0.1462, 0.3248], ["Tm", "4e", 0.3605, 0.5532, 0.2502], ["O", "4e", 0.1162, 0.0869, 0.65], ["S", "4e", 0.1813, 0.6309, 0.5802], ["S", "4e", 0.4246, 0.2226, 0.4693]], "relaxed_in": "r²SCAN", "starting_structure": "a calculated one from the Materials Project"}, "values": {"bulk_modulus_GPa": 104, "shear_modulus_GPa": 50.6, "young_modulus_GPa": 131, "poisson_ratio": 0.29, "elastically_stable": true, "elastic_constants_GPa": {"C11": 163, "C12": 72.2, "C13": 61.2, "C22": 177, "C23": 89.4, "C33": 164, "C44": 56.6, "C55": 43.7, "C66": 64.2, "C15": -13.8, "C25": -1.8, "C35": -8.3, "C46": -0.7}, "density_g_per_cm3": 7.57, "hydrostatic_bulk_modulus_GPa": 103, "bulk_modulus_bounds_GPa": [103, 106], "shear_modulus_bounds_GPa": [49.5, 51.7], "universal_anisotropy_index": 0.25, "bulk_over_shear_modulus": 2.06, "young_moduli_along_x_y_z_GPa": [125, 117, 114], "linear_compressibilities_along_x_y_z_per_TPa": [3.99, 2.3, 3.45], "longitudinal_sound_speed_km_per_s": 4.76, "transverse_sound_speed_km_per_s": 2.58, "mean_sound_speed_km_per_s": 2.88, "debye_temperature_K": 326, "minimum_lattice_thermal_conductivity_W_per_m_K": 0.79}, "ground_state": {"method": "r²SCAN", "program": "our DFT code", "energy_above_hull_meV_per_atom": 19, "magnetic_order_without_4f_moments": "none"}, "run_times": {"this_property": ["Our DFT code, r²SCAN relaxation in a fixed cell for the elastic constants, 9 runs (20 atoms, 54 k-points): from 17 s (2 steps) to 32 s (5 steps) on 16 vCPUs (AMD EPYC), summing to 3.5 min."]}}